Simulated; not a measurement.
{"formula": "BaAg4Cu3F12", "space_group": "Im-3", "property": "magnetic ground state among collinear orders", "method": {"name": "r²SCAN+U (U = 3 eV on Cu)", "program": "dft", "known_error": "It can choose the wrong order, or give one to a crystal that really has none, and on three antiferromagnets of divalent Cu in our tests, r²SCAN with a U made the strongest coupling 1.3 to 1.9 times the measured one. Its competing phases and elements may have used any of our builds. Put on one zero, their energies agreed within 0.13 meV per atom in nine of ten, but about one magnetic run in fifty ended in another state."}, "notes": ["The moments are spins alone, and a site's is that within a sphere whose radius is about 0.4 of its atom's shortest bond.", "In our tests on five chlorides and bromides, the gap in r²SCAN with a U was up to 1.5 eV too narrow. We have tested no fluoride, whose gap may be several eV too narrow.", "Where Cu is beyond divalent, the gap and the moments can be false: r²SCAN with a U gave both to LaCuO₃, whose films are paramagnetic metals (Wang et al., arXiv:2504.07369, 2025)."], "caution": "Some of these results are doubtful; see the notes after them.", "structure": {"cell": {"a": 8.427}, "sites": [["Ag", "8c", 0.25, 0.25, 0.25], ["Ba", "2a", 0, 0, 0], ["Cu", "6b", 0, 0.5, 0.5], ["F", "24g", 0, 0.1497, 0.332]], "relaxed_in": "r²SCAN+U (U = 3 eV on Cu)", "starting_structure": "a calculated one from the Alexandria database"}, "values": {"magnetic_order": "ferromagnetic", "kind_of_order_is_decided_in_this_method": false, "net_moment_μB_per_formula_unit": 3.0, "magnetisation_T": 0.12, "site_moments_μB": {"Cu": 0.75, "F": 0.06}, "list_of_orders": [{"order": "spins opposed in all of the Cu–Cu pairs at 4.21 Å", "energy_meV_per_magnetic_atom": -0.2}, {"order": "spins opposed in 1/3 of the Cu–Cu pairs at 4.21 Å", "energy_meV_per_magnetic_atom": -0.1}, {"order": "parallel spins", "energy_meV_per_magnetic_atom": 0}, {"order": "spins opposed in 2/3 of the Cu–Cu pairs at 4.21 Å", "energy_meV_per_magnetic_atom": 0.5}]}, "ground_state": {"method": "r²SCAN+U", "program": "dft", "energy_above_hull_meV_per_atom": 102}, "notes_on_the_results": {"notes": ["By their coarse meshes of k-points, the list's energies can be several meV off.", "The lowest orders that were compared lie within 1 meV per magnetic atom of each other, so in this method the crystal would order only below about 10 K, if at all, unless other pairs of spins couple more strongly.", "The magnetic order is undecided, since the lowest states are too close to rank with confidence. One of them has opposed spins and no net moment, and the values are for another.", "No state is clearly lower than this one, of those found from five collinear starts. The list's distances and energies, per Cu, are from rougher runs with fewer k-points, on the structure relaxed from parallel spins. With the full k-points, and relaxed only where that promised a gain, the best other state lies 0.2 meV per Cu lower. That is so slight that parallel spins are shown by convention. The gap depends on the order: in r²SCAN+U and on the same k-points, another state, with opposed spins and no net moment, has a gap that is 0.09 eV wider. The list leaves out the state without moments, which lies at +814.", "The electrons with a U may settle in several states, and this is the lowest that a search found in this cell."]}}